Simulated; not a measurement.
{"formula": "CaLa2MoO6", "space_group": "P2_1/c", "property": "surface energy and band edges", "of": {"face": "(1 0 -1)", "termination": "O, with O at 0.15 Å and O at 0.52 Å beneath it as cut"}, "method": {"name": "r²SCAN+U (U = 2.7 eV on Mo) on a slab, with HSE06 for the band edges that are marked so", "program": "dft", "known_error": "Magnets with a gap are untested, and on ten faces of other crystals ionisation energies were on average 0.8 eV too low in r²SCAN and 0.4 eV off in HSE06, and up to 1.7 and 1.1 too low. No slab in those tests had a U."}, "notes": ["The slab was started in the crystal's magnetic order, and no other was tried at the face.", "The moments are sizes, for each element's outermost atoms, however deep those lie. Each is within a sphere whose radius is about 0.4 of its atom's shortest bond, so a change in that bond at the face changes the value by that alone.", "The cut breaks 12.3 La–O (2.40 to 2.73 Å), 4.1 Ca–O (2.32 Å) and 4.1 Mo–O (2.09 Å) bonds per nm², for the two new faces together.", "The slab is bare and stoichiometric. A learned potential (PET-OMat) chose its cut and starting positions, from which r²SCAN+U relaxed it, with its middle held. A reconstruction may have been missed.", "The remaining notes are on the crystal's structure and ground state.", "The gap in r²SCAN+U may be too narrow, but a U on Mo or W can also open a gap in a crystal that is really a metal.", "r²SCAN+U can choose the wrong magnetic order, or give one to a crystal that really has none."], "caution": "Some of these results are doubtful; see the notes after them.", "structure": {"cell": {"a": 5.756, "b": 5.966, "c": 10.032, "beta": 125.34}, "sites": [["Ca", "2a", 0, 0, 0], ["La", "4e", 0.2649, 0.0548, 0.7468], ["Mo", "2d", 0.5, 0, 0.5], ["O", "4e", 0.1531, 0.044, 0.2675], ["O", "4e", 0.2628, 0.6866, 0.0585], ["O", "4e", 0.386, 0.2179, 0.0636]], "relaxed_in": "r²SCAN+U (U = 2.7 eV on Mo)", "starting_structure": "a calculated one from the Alexandria database", "slab": {"atoms": 120, "thickness_A": 17.3, "surface_cell": {"a": 8.18, "b": 11.93, "gamma": 90.0}}}, "values": {"surface_energy_J_per_m2": 1.19, "ionisation_energy_eV": 3.9, "electron_affinity_eV": 2.23, "ionisation_energy_hse06_eV": 3.83, "electron_affinity_hse06_eV": 1.92, "gap_at_face_eV": 1.68, "tensile_surface_stress_averaged_over_directions_N_per_m": 0.7, "outer_atoms_move_out_from_slab_middle_A": {"O": -0.3}, "moment_within_spheres_of_topmost_atoms_μB": {"Mo": 0.95}, "their_moment_within_spheres_in_the_crystal_μB": {"Mo": 1.1}}, "ground_state": {"method": "r²SCAN+U", "program": "dft", "energy_above_hull_meV_per_atom": 1, "magnetic_order": "antiferromagnetic"}, "notes_on_the_results": {"notes": ["In HSE06 the crystal and the slab may have their open shells in different states, so its band edges are less sure.", "In the slab's middle, the orbitals that have a U started from the crystal's own filling. Near its faces they went on from a thinner slab's, which had started from that too. The free atoms were slightly shaken. Some or all of the outer Mo ions ended in another filling than the crystal's. The outer ions' other fillings weren't searched, and one may lie lower."]}, "run_times": {"this_property": ["The learned potential PET-OMat, first guess at the structure, which DFT may not use (40 atoms): 12 s on 4 vCPUs (AMD EPYC).", "The learned potential PET-OMat, screening and relaxations of candidate slabs, 5 runs: from 83 s (at most 96 atoms, 1 face) to 14 min (at most 200 atoms, 10 faces) on 16 vCPUs (AMD EPYC), summing to 25 min.", "r²SCAN+U relaxation in a fixed cell, 9 runs (spin-polarised): from 88 s (40 atoms, 36 k-points, 6 steps) to 29 min (120 atoms, 6 k-points, cell with vacuum, 14 steps) on 16 vCPUs, summing to 64 min.", "r²SCAN+U single point, 13 runs (spin-polarised): from 16 s (40 atoms, 24 k-points) to 15 min (120 atoms, 8 k-points, cell with vacuum) on 16 vCPUs, summing to 37 min.", "r²SCAN+U single point with band energies, 4 runs (spin-polarised): from 17 s (40 atoms, 12 k-points, bands at 1 k-point) to 21 min (120 atoms, 6 k-points, bands at 17 k-points, cell with vacuum) on 16 vCPUs, summing to 55 min.", "HSE06 single point with band energies, 2 runs (40 atoms, 12 k-points, bands at 3 k-points, spin-polarised): 2.0 to 2.1 min each on 32 vCPUs (Intel Xeon).", "PBEsol+U single point, 2 runs (40 atoms, 4 k-points, spin-polarised): 22 to 27 s each on 4 vCPUs (AMD EPYC).", "PBEsol+U search for the lowest filling of the orbitals (40 atoms, 4 k-points, spin-polarised, light settings): 4.0 min on 4 vCPUs (AMD EPYC).", "HSE06 single point (40 atoms, 6 k-points, spin-polarised, cell with vacuum): 93 min on 16 vCPUs (Intel Xeon).", "HSE06 single point, 2 runs (80 atoms, spin-polarised, cell with vacuum): 4.0 h (6 k-points) and 4.3 h (4 k-points) on 32 vCPUs (Intel Xeon).", "Together these used 339 vCPU-hours.", "These runs were for 3 cuts of its faces together."]}}